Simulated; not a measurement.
{"formula": "Cs3Cd2PuBr9", "space_group": "P-3m1", "property": "orbital make-up of the electronic states", "method": {"name": "r²SCAN+U (U = 1 eV on Pu), with Löwdin's projections of the states", "program": "dft", "known_error": "We haven't tested it with a U on an f shell, and without a U another choice of orbitals often changes a share by 10 to 60% of itself, and typically moves a centre by 0.1 eV, or by 0.3 for an early metal's d and 0.7 for a metal's p."}, "notes": ["The DFT code projects the states on free atoms' orbitals, made orthogonal by Löwdin's method, and our own script averages over energy, so counts and shares are approximate.", "A shell's centre is the mean energy of the middle 80% of its filled states, over all its element's atoms, and its marks are the means around their 10% and 90% points. Its count includes its share of the bonds, so a formally empty shell has one too.", "In our tests against measurement (in arXiv:1505.05245 and arXiv:2007.11150), r²SCAN put the d states of Zn and Cd 1.6 to 3.2 eV too high.", "Energies are from the Fermi level, and states are counted down to −12 eV, or −17 for Cs 5p, Cd 4d, Pu 6d and Br 4p. A shell may have gaps between its marks, so its centre is a mean and needn't be a level. Weight in a distant band can pull a mark far out, and the centre too.", "The U lowers the filled states of the shell that it acts on and raises the empty ones, so these figures depend on its size.", "In reality the 5f states of Pu are much changed by spin–orbit coupling and by correlation, which are left out, so their figures are only a rough guide.", "Densities of states are of both spins, and are converged to about 5%, except beside narrow peaks and in dips. Those at the Fermi level are averaged over about 0.1 eV, so beside a steep edge they take in its tail.", "The empty d shell of Cs isn't projected on, though those of Ca, Sr and Ba are. So the other atoms' figures take in part of that weight, and can read up to about a fifth higher than they would beside one of those three.", "The rest of the states lies in shells that aren't named, such as most elements' outer s, or in no orbital, as between the atoms. Most metals' empty p shells aren't projected on, so their neighbours' counts and shares take in part of that weight.", "The d shell of Pu is wide enough to take in part of the neighbours' states, so its weight in the filled states and at the Fermi level can be too high.", "These states are calculated without spin–orbit coupling, which would split Br 4p and Cs 5p.", "The remaining notes are on the crystal's structure and ground state.", "In our tests, r²SCAN+U put plutonium's dihalides, Pu₂Cl₅ and Pu₂Br₅ 40 to 110 meV per atom below mixtures of the metal and the trihalide. That is doubtful, since a study of the phase diagram of Pu and PuCl₃ found no lower chloride (Los Alamos report LADC-5728).", "The ground state's moments on plutonium are the spins alone, without the orbital moments that spin–orbit coupling brings. The real moments on plutonium, and their order, may be quite different, and in many such metals they vanish.", "r²SCAN+U can choose the wrong magnetic order, or give one to a crystal that really has none."], "caution": "The crystal's structure or ground state is in some doubt; see the notes after the results.", "values": {"filled_shells": {"Cs 5p": {"electrons_per_atom": 6.0, "centre_eV": -9.9, "lower_mark_eV": -10.0, "upper_mark_eV": -9.8}, "Cd 4d": {"electrons_per_atom": 10.0, "centre_eV": -10.03, "lower_mark_eV": -10.2, "upper_mark_eV": -9.9}, "Pu 6d": {"electrons_per_atom": 1.7, "centre_eV": null, "lower_mark_eV": null, "upper_mark_eV": -4.1}, "Pu 5f": {"electrons_per_atom": 5.7, "centre_eV": -1.38, "lower_mark_eV": -2.5, "upper_mark_eV": -0.6}, "Br 4p": {"electrons_per_atom": 5.6, "centre_eV": -4.31, "lower_mark_eV": -5.8, "upper_mark_eV": -3.5}}, "states_at_the_fermi_level_per_eV_per_atom": 0.25, "mean_states_per_eV_per_atom_in_ranges_from_the_fermi_level": {"−1.5 to 0 eV": 0.17, "−0.3 to 0 eV": 0.18, "0 to 0.3 eV": 0.15, "0 to 1.5 eV": 0.17}, "shares_at_the_fermi_level_percent": {"Pu 5f": 74, "Br 4p": 7, "Pu 6d": 1, "the rest": 18}, "states_at_the_fermi_level_per_eV_per_atom_of_its_element": {"Cd 4d": 0.001, "Pu 6d": 0.021, "Pu 5f": 2.72, "Br 4p": 0.029}}, "structure": {"cell": {"a": 8.055, "c": 9.849}, "sites": [["Cs", "1a", 0, 0, 0], ["Cs", "2d", "1/3", "2/3", 0.3225], ["Cd", "2d", "1/3", "2/3", 0.8465], ["Pu", "1b", 0, 0, 0.5], ["Br", "3e", 0.5, 0, 0], ["Br", "6i", 0.1717, 0.8283, 0.6691]], "relaxed_in": "r²SCAN+U (U = 1 eV on Pu)", "starting_structure": "a calculated one from the Alexandria database"}, "ground_state": {"method": "r²SCAN+U", "program": "dft", "energy_above_hull_meV_per_atom": 54, "magnetic_order": "antiferromagnetic"}, "notes_on_the_results": {"notes": ["Part of Pu 6d lies far down, among the s bands, which pull its lower mark down to −16.7 eV, and can pull its centre too, which comes out at −7.19 eV, so neither is given as a value.", "Within 1.5 eV of the Fermi level the density of states, per eV and atom and averaged over about 0.1 eV, is highest (0.69) at −1.10 eV. It stays above half of that from −1.18 to −0.98 eV. Unaveraged, it is under 0.002, as in a gap or a very light band, from about −1.03 to −0.78 eV.", "The remaining notes are on the crystal's structure and ground state.", "An order of the f orbitals strains the crystal by up to 0.2% and shifts atoms by up to 0.06 Å, which is averaged out in the structure that is given.", "The electrons with a U may settle in several states, and this is the lowest that a search found in this cell.", "The crystal comes out as a metal with its U, which suits insulators: a U favours moments, and an order of charges or orbitals that would open a gap can be missed."]}, "run_times": {"this_property": ["r²SCAN+U single point with density of states (30 atoms, 75 k-points, 400-point k-mesh for the density of states, spin-polarised): 9.3 min on 16 vCPUs (Intel Xeon)."]}}